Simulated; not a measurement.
{"formula": "SrLaS2F", "space_group": "P4/nmm", "property": "spin–orbit splittings at the band edges", "method": {"name": "r²SCAN with spin–orbit coupling", "program": "dft", "known_error": "In our tests on 11 semiconductors with no atom heavier than tellurium, r²SCAN's split-off energies were typically 5% under the measured ones (in Carrier and Wei, arXiv:cond-mat/0403409), while its gaps are usually too narrow, and its spin splittings have had only one test against measurement (Sakano et al., arXiv:1205.3005)."}, "notes": ["The bands, and so the gap, were made self-consistent with spin–orbit coupling, with no atom moved.", "The crystal has an inversion, which with time reversal keeps every level twofold, so no band's spins are split."], "structure": {"origin_choice": 2, "cell": {"a": 4.125, "c": 14.277}, "sites": [["Sr", "2c", 0.25, 0.25, 0.0972], ["La", "2c", 0.25, 0.25, 0.6278], ["S", "2c", 0.25, 0.25, 0.4072], ["S", "2c", 0.25, 0.25, 0.8104], ["F", "2a", 0.75, 0.25, 0]], "relaxed_in": "r²SCAN", "starting_structure": "a calculated one from the Alexandria database"}, "values": {"r²SCAN_gap_without_the_coupling_eV": 0.7, "r²SCAN_gap_with_the_coupling_eV": 0.66, "valence_top_at": "Z", "conduction_bottom_at": "Γ", "valence_spin_splitting_meV": 0, "valence_spin_splitting_coefficient_α_eV_Å": 0, "conduction_spin_splitting_meV": 0, "conduction_spin_splitting_coefficient_α_eV_Å": 0}, "ground_state": {"method": "r²SCAN", "program": "dft", "energy_above_hull_meV_per_atom": 122, "magnetic_order": "none"}, "notes_on_the_results": {"notes": ["Without the coupling, neither edge is a threefold level that lies clear of the other bands, so no split-off energy is given.", "The remaining notes are on the crystal's structure and ground state.", "At its size, the gap in r²SCAN is typically 20 to 40% too narrow, by our tests, and can be under half the real one."]}, "run_times": {"this_property": ["r²SCAN+SOC single point with band energies (10 atoms, 64 k-points, with a search for the band edges over many further k-points): 10 s on 16 vCPUs (AMD EPYC)."]}}